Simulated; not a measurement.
{"formula": "SrSn2F6", "space_group": "C2/c", "property": "band gap under pressure", "method": {"name": "r²SCAN, from cells of slightly less and more volume with the shape and atoms relaxed, at 0 K", "program": "dft", "known_error": "In our tests of r²SCAN on nine mostly stiff crystals without moments, the gap's dE/d ln V was on average 1.0 eV from the measured one and its dE/dP 7 meV per GPa, though a soft crystal's error per GPa can be many times that."}, "notes": ["The slopes leave out spin–orbit coupling, which can change them.", "The remaining notes are on the crystal's structure and ground state.", "The gap of a halide in r²SCAN is typically 25 to 35% too narrow, by our tests."], "caution": "Some of these results are doubtful; see the notes after them.", "values": {"gap_slope_with_pressure_meV_per_GPa": null, "gap_slope_with_log_volume_eV": null, "least_direct_gap_slope_with_log_volume_eV": 0.07, "hydrostatic_bulk_modulus_GPa": 23.2}, "structure": {"cell": {"a": 11.547, "b": 7.908, "c": 7.944, "beta": 124}, "sites": [["Sr", "4e", 0, 0.1356, 0.25], ["Sn", "8f", 0.1671, 0.4114, 0.7657], ["F", "8f", 0.0831, 0.3567, 0.1267], ["F", "8f", 0.1326, 0.0115, 0.5976], ["F", "8f", 0.2048, 0.3942, 0.5327]], "relaxed_in": "r²SCAN", "starting_structure": "a calculated one from the Alexandria database"}, "ground_state": {"method": "r²SCAN", "program": "dft", "energy_above_hull_meV_per_atom": 18, "band_gap_eV": 3.89, "band_gap_with_spin_orbit_eV": 3.87, "magnetic_order": "none"}, "notes_on_the_results": {"notes": ["With 2% less and more volume (steps of 0.02 in ln V), and the shape and atoms relaxed, the pressure changes by +0.52 and −0.40 GPa, which is a bulk modulus of 23.2 GPa. Each 1% of volume changes a by 0.07%, b by 0.54% and c by 0.04%, and the angles too.", "The r²SCAN gap changes by −22 meV when squeezed and by +11 meV when stretched. Those make no single slope, as the top of the valence bands moves to another k-point when stretched. The squeezed side alone gives a dE/d ln V of 1.12 eV and the stretched side 0.57, and neither counts as a result.", "The least direct gap changes by −4 meV when squeezed and by −1 meV when stretched, so its dE/d ln V is 0.07 eV and its dE/dP is −3.0 meV per GPa. The two sides differ, so that slope is rough.", "Its elastic constants didn't settle whether the structure is mechanically stable, and these results are for it with its symmetry kept.", "A slope of under 1 eV in the volume is within the method's error, so even its sign is unsure.", "The remaining notes are on the crystal's structure and ground state.", "The crystal lies 18 meV per atom above another structure of this formula, one built by analogy in space group P-1."]}, "run_times": {"this_property": ["r²SCAN relaxation in a fixed cell, 9 runs (18 atoms, 144 k-points): from 7 s (1 step) to 40 s (4 steps) on 16 vCPUs, summing to 2.7 min.", "r²SCAN single point with band energies, 3 runs (18 atoms): from 5 s to 9 s (both of those: 36 k-points, bands at 52 k-points) on 16 vCPUs (AMD EPYC), summing to 20 s.", "Together these used 49 vCPU-minutes."]}}